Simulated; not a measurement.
{"formula": "HgAs", "space_group": "R-3m", "property": "electric field gradients and quadrupole couplings", "method": {"name": "r²SCAN+rVV10", "program": "dft", "known_error": "These runs use's own PAW data, which differ from the ground state's."}, "notes": ["The gradients are for atoms at rest. Vzz is the tensor's principal value of largest size. A coupling is the size of eQVzz/h, for the isotope's tabulated quadrupole moment Q (Stone, IAEA, INDC(NDS)-0833, 2021).", "Spin–orbit coupling is left out, which can move the gradients at and beside Hg. In our tests it moved some heavy elements' by next to nothing, and Bi's in Bi₂Se₃ by over half.", "We haven't compared a gradient at Hg with measurement, so the known error doesn't cover it.", "The remaining notes are on the crystal's structure and ground state.", "With spin–orbit coupling a gap in r²SCAN+rVV10 is usually too narrow, so it needn't be nearer the real one than the gap without."], "caution": "The crystal's structure or ground state is in some doubt; see the notes after the results.", "structure": {"cell": {"a": 3.531, "c": 29.965}, "sites": [["Hg", "6c", 0, 0, 0.1217], ["As", "6c", 0, 0, 0.3564]], "relaxed_in": "r²SCAN+rVV10", "starting_structure": "a calculated one from the Alexandria database"}, "values": {"sites": {"Hg": {"Vzz_1e21_V_per_m2": -2.71, "asymmetry": 0.01, "Vzz_axis": "along c", "isotope": "201Hg", "quadrupole_coupling_size_MHz": 25.4, "highest_NQR_line_MHz": 12.7}, "As": {"Vzz_1e21_V_per_m2": -7.17, "asymmetry": 0.0, "isotope": "75As", "quadrupole_coupling_size_MHz": 53.9, "highest_NQR_line_MHz": 27.0}}}, "ground_state": {"method": "r²SCAN+rVV10", "program": "dft", "energy_above_hull_meV_per_atom": null, "magnetic_order": "none"}, "notes_on_the_results": {"notes": ["The remaining notes are on the crystal's structure and ground state.", "The crystal's relaxation began in space group C2/m with 4 atoms in the primitive cell, and ended within 0.03 Å of the higher symmetry of space group R-3m.", "Started from a learned potential's guess instead, DFT relaxes the crystal into another form, with space group R-3m and 26.46 Å³ per atom, which is 10 meV per atom lower.", "In r²SCAN+rVV10, a gap as narrow as this crystal's is often half the real one, or less.", "We don't give the energy above the hull, which is in doubt."]}, "run_times": {"this_property": ["r²SCAN+rVV10 single point with electric field gradients (4 atoms, 363 k-points): 28 s on 4 vCPUs (Intel Xeon)."]}}